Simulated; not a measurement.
{"formula": "HfZr2B6", "space_group": "P6/mmm", "property": "plasma frequency and Fermi velocity", "method": {"name": "r²SCAN", "program": "The DFT code and BoltzTraP2 26.3.1", "known_error": "In our tests on 28 metals, its plasma frequencies missed the measured ones by 13% in the median and were mostly too high, most of all in the magnets Fe and FeSn, at 1.7 and 2.6 times the measured."}, "notes": ["BoltzTraP2 interpolated the bands from 462 irreducible k-points. The sums over the Fermi surface are at 300 K, without spin–orbit coupling. The plasma frequency is Drude's, unscreened. All electrons are taken to have one mean free path λ, which isn't calculated. Correlations that make electrons heavier are left out."], "values": {"plasma_frequency_eV": 4.52, "rms_fermi_velocity_1e5_m_per_s": 9.55, "resistivity_times_mean_free_path_1e-16_ohm_m2": 23.4, "lowest_plasma_frequency_eV": 4.48, "highest_plasma_frequency_eV": 4.53, "resistivity_times_mean_free_path_along_best_axis_1e-16_ohm_m2": 23.2, "resistivity_times_mean_free_path_along_worst_axis_1e-16_ohm_m2": 23.9}, "structure": {"cell": {"a": 5.469, "c": 3.527}, "sites": [["Hf", "1a", 0, 0, 0], ["Zr", "2c", "1/3", "2/3", 0], ["B", "6k", 0.332, 0, 0.5]], "relaxed_in": "r²SCAN", "starting_structure": "a calculated one from the Alexandria database"}, "ground_state": {"method": "r²SCAN", "program": "dft", "energy_above_hull_meV_per_atom": 1, "magnetic_order": "none"}, "notes_on_the_results": {"notes": ["The plasma frequency is 4.53 eV in the ab plane and 4.48 along c, with a root mean square of 4.52. On their own k-mesh, these sums have 0.087 states per eV and atom at the Fermi level.", "The resistivity times λ is 23.2 × 10⁻¹⁶ Ω m² in the ab plane and 23.9 along c, with a harmonic mean of 23.4."]}, "run_times": {"this_property": ["r²SCAN single point with band energies, 2 runs (9 atoms, 539 k-points): 9 s (bands at 84 k-points) and 11 s (bands at 190 k-points) on 4 vCPUs (AMD EPYC).", "r²SCAN single point with band energies, 3 runs (9 atoms, 539 k-points): from 6 s (bands at 462 k-points) to 12 s (bands at 320 k-points) on 16 vCPUs, summing to 26 s.", "BoltzTraP2, band interpolation and Boltzmann transport, 3 runs (9 atoms): from 6 s (3 bands, 84 irreducible k-points) to 7 s (3 bands, 462 irreducible k-points) on 4 vCPUs (AMD EPYC), summing to 20 s.", "Together these used 9.6 vCPU-minutes."]}}